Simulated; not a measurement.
{"formula": "Ga8As7P", "space_group": "F-43m", "property": "core-level shift in X-ray photoemission", "of": {"line": "Ga 2p", "reference": "gallium, in space group 64"}, "method": {"name": "r²SCAN without spin–orbit coupling, with a core electron taken out of one atom in a supercell of 64 atoms, and the valence electrons relaxed (ΔSCF). Our own script subtracts the reference crystal's result", "program": "VASP 6.6.1, with our DFT code and pydefect 0.10.1 for a charged supercell's images", "known_error": "In our tests on 31 lines of mostly covalent crystals with a gap and no oxygen or halogen, it missed the measured shifts by 0.3 eV on average, usually too high, and by about 0.9 in diamond, AlN and ZnS, while in ionic oxides most shifts were about 1 eV too high."}, "notes": ["The hole leaves the supercell charged. The screening part includes a correction of +0.16 eV for its periodic images, with the electrons' permittivity of 11.3 that our DFT code gives in r²SCAN.", "Counted from the valence band's top, as the known error's measurements of such crystals are too, a shift tells as much of that top as of the atom's charge. Counted from the Fermi level, as most spectra are, the line would lie higher by up to that top's real distance from the conduction band. The top is r²SCAN's, whose error differs between kinds of state, so a small shift between two crystals with unlike tops may be the functional's.", "The sites of Ga are numbered as the structure lists them, and a value without a site is the mean over its atoms.", "A positive shift is a higher binding energy than the reference's. The initial-state part is from the level's depth in the ground state, and the screening part is positive where the hole is screened less well than in the reference. Satellites, vibrations and surfaces are left out.", "The level's depth is from the crystal's own cell, and the screening part from two runs of the supercell with the same settings, with the hole and without. There the hole's atom is a species of its own, and the others may have softer PAW files.", "The reference was calculated at its measured structure.", "The remaining notes are on the crystal's structure and ground state.", "The gap in r²SCAN is typically 20 to 30% too narrow, by our tests."], "values": {"binding_energy_from_the_valence_band_top_eV": 1116.67, "binding_energy_shift_eV": 0.27, "initial_state_part_eV": -0.33, "screening_part_eV": 0.59, "binding_energy_from_the_valence_band_top_by_site_eV": {"Ga1": 1116.61, "Ga2": 1116.72}, "binding_energy_shift_by_site_eV": {"Ga1": 0.21, "Ga2": 0.32}, "initial_state_part_by_site_eV": {"Ga1": -0.37, "Ga2": -0.28}, "screening_part_by_site_eV": {"Ga1": 0.58, "Ga2": 0.61}, "counted_from": "the valence band's top", "reference_counted_from": "the Fermi level"}, "structure": {"cell": {"a": 11.278}, "sites": [["Ga", "16e", 0.1251, 0.1251, 0.1251], ["Ga", "16e", 0.6227, 0.6227, 0.6227], ["As", "4a", 0, 0, 0], ["As", "24g", -0.0001, 0.25, 0.25], ["P", "4b", 0.5, 0.5, 0.5]], "relaxed_in": "r²SCAN", "starting_structure": "an ordered model of a disordered alloy, made by putting other elements into a structure from the Materials Project or the Crystallography Open Database and relaxing it with the learned potential PET-OMat"}, "ground_state": {"method": "r²SCAN", "program": "our DFT code", "energy_above_hull_meV_per_atom": 3, "magnetic_order": "none"}, "run_times": {"this_property": ["Our DFT code, r²SCAN DFPT permittivity and Born charges with their ground state (16 atoms, 5×5×5 k-mesh, further k-points of its own for the field's response): 34 s on 16 vCPUs (AMD EPYC).", "pydefect, image-charge correction: 2 s on 4 vCPUs (AMD EPYC).", "Its runs, timed or not, include those on its reference."]}}